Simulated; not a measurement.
{"material": "Nb₃Au₂ on BAs(001)", "family": "metallic compounds on III–V and II–VI semiconductors", "design": {"semiconductor": "BAs", "face": "(001)", "contact": "Nb3Au2"}, "name": "Nb₃Au₂ on BAs(001)", "semiconductor": "BAs", "semiconductor_face": "(001)", "contact": "Nb3Au2", "contact_structure": "relaxed from COD 1510447", "contact_space_group": "I4/mmm", "spin": "none, so any magnetic order is left out", "terminating_element": null, "segregated_element": null, "method": "Periodic cells of alternating semiconductor and contact, each with two interfaces and its own orientation of the contact, which takes the strain. The learned potential PET-MAD chose each cell's endings and arrangement. Our DFT code then relaxed all but the semiconductor's middle in r²SCAN (PAW, 480 eV). A barrier joins r²SCAN's Fermi level to the bulk's HSE06 band edges through the electrostatic potential in that middle, with spin–orbit coupling in the valence edge. It and the interface energy are means of the cell's two interfaces. The interface energy is against the bulk semiconductor and the strained contact, whose strain energy is the learned potential's, at the chemical potentials given, and against the pure element for any added atoms. A relaxation has settled once its forces are under 0.12 eV/Å and the next step promises under 0.03 eV, or once they are under 0.35 eV/Å and two steps have gained under 0.03 eV.", "check_against_measurements": {"summary": "This method failed its comparison with measurements on such contacts. Against 47 published barriers of cleanly laid contacts on III–V crystals, nearly all pure metals and two on an antimony-covered face, it was 0.30 eV off (root mean square), and 0.19 eV too low on average. The difference between two contacts on one crystal was 0.22 eV off, which is worse than the 0.17 eV of predicting none, though the difference between two semiconductors under one metal did beat that. These compounds, the ordered alloys and interface energies are unchecked. So these values are this method's, and aren't known to be a real contact's.", "properties": {}}, "notes": ["with one cell, the barrier is that of the arrangement found, and another search could give a different one", "arsenic's chemical potential is against its layers as r²SCAN relaxed them, which lie much further apart than in grey arsenic", "every interface is clean and at 0 K; the search lets the outer 3 to 4 Å of each crystal mix, which for a reactive metal can take up most or all of the contact, as that may be only 11 Å thick", "the search is short and can miss the lowest arrangement, and the barriers have no image lowering or band bending", "the k-mesh is shifted to leave out the zone's centre, so states at a band's very edge aren't sampled; a negative barrier means that the Fermi level lies in the band, and its size is rough", "VASP supplied the band edges' small steps from the k-mesh to the true extrema, and the spin–orbit shift"], "electron_barrier_eV": 0.41, "hole_barrier_eV": 1.35, "hse06_band_gap_eV": 1.76, "interface_energy_J_per_m2": 0.8, "values_are": "means over the cells", "cells_without_a_result": 0, "barrier_standard_error_eV": 0.14, "barrier_standard_error_is": "from the 0.14 eV by which such a contact's cells usually scatter", "chemical_potentials_against_the_elements_eV": {"B": -0.1, "As": -0.1, "Nb": -0.16, "Au": -0.24}, "cells": [{"contact_face": "(001)", "contact_strains_percent": [-0.5, -0.5], "area_angstrom2": 45.8, "formula": "As32Au16B36Nb36", "electron_barrier_eV": 0.41, "hole_barrier_eV": 1.35, "interface_energy_J_per_m2": 0.8, "k_mesh": [4, 4, 1], "largest_force_eV_per_angstrom": 0.064, "relaxation_settled": true, "thickest_mixed_layer_angstrom": 0.0, "contact_atoms": 52, "contact_atoms_over_3.6_angstrom_from_the_semiconductors": 36, "structure_from_the_learned_potential": {"lattice_angstrom": [[6.769, 0.0, 0.0], [0.0, 6.769, 0.0], [-3.375, 3.38, 39.773]], "species": ["Nb", "Nb", "Nb", "Nb", "Nb", "Nb", "Nb", "Nb", "Nb", "Nb", "Nb", "Nb", "B", "B", "B", "B", "As", "As", "As", "As", "B", "B", "B", "B", "As", "As", "As", "As", "B", "B", "B", "B", "As", "As", "As", "As", "B", "B", "B", "B", "As", "As", "As", "As", "B", "B", "B", "B", "As", "As", "As", "As", "B", "B", "B", "B", "As", "As", "As", "As", "B", "B", "B", "B", "As", "As", "As", "As", "B", "B", "B", "B", "As", "As", "As", "As", "B", "B", "B", "B", "Nb", "Nb", "Nb", "Nb", "Nb", "Nb", "Nb", "Nb", "Nb", "Nb", "Nb", "Nb", "Au", "Au", "Au", "Au", "Au", "Au", "Au", "Au", "Nb", "Nb", "Nb", "Nb", "Nb", "Nb", "Nb", "Nb", "Nb", "Nb", "Nb", "Nb", "Au", "Au", "Au", "Au", "Au", "Au", "Au", "Au"], "cartesian_positions_angstrom": [[5.075, 1.692, -14.347], [5.075, 5.077, -14.347], [1.69, 1.692, -14.347], [1.69, 5.077, -14.347], [3.384, 3.387, -12.792], [6.768, 0.002, -12.792], [3.384, 0.002, -12.792], [6.768, 3.387, -12.792], [1.692, 1.696, -11.149], [5.076, 1.696, -11.149], [1.692, 5.08, -11.149], [5.076, 5.08, -11.149], [3.386, 3.385, -10.373], [6.771, 6.77, -10.372], [6.771, 3.385, -10.372], [3.386, 6.77, -10.372], [3.386, 1.692, -8.988], [3.386, 5.076, -8.988], [6.77, 5.076, -8.988], [6.77, 1.692, -8.987], [5.076, 5.079, -7.75], [5.077, 1.693, -7.75], [1.692, 5.079, -7.75], [1.692, 1.693, -7.75], [1.693, 3.386, -6.572], [5.078, 0.001, -6.569], [5.078, 3.386, -6.572], [1.693, 0.001, -6.57], [3.385, 3.386, -5.38], [3.385, 6.771, -5.379], [0.0, 3.386, -5.381], [0.0, 6.771, -5.378], [3.385, 5.078, -4.186], [3.385, 1.695, -4.186], [0.001, 5.078, -4.186], [0.001, 1.696, -4.185], [5.077, 1.692, -2.992], [5.077, 5.077, -2.992], [1.692, 1.692, -2.992], [1.692, 5.077, -2.992], [5.077, 3.384, -1.795], [5.077, 6.769, -1.795], [1.692, 3.384, -1.795], [1.692, 6.769, -1.795], [0.0, 6.769, -0.598], [0.0, 3.384, -0.598], [3.384, 6.769, -0.598], [3.384, 3.384, -0.598], [0.0, 1.692, 0.598], [0.0, 5.077, 0.598], [3.384, 1.692, 0.598], [3.384, 5.077, 0.598], [1.692, 5.077, 1.795], [1.692, 1.692, 1.795], [5.077, 5.077, 1.795], [5.077, 1.692, 1.795], [1.692, 6.769, 2.992], [1.692, 3.384, 2.992], [5.077, 6.769, 2.992], [5.077, 3.384, 2.992], [3.384, 3.384, 4.185], [3.384, 6.768, 4.185], [-0.001, 3.384, 4.185], [-0.001, 6.769, 4.185], [3.385, 5.076, 5.376], [3.385, 1.692, 5.376], [0.0, 5.077, 5.376], [0.0, 1.692, 5.376], [5.076, 1.692, 6.554], [1.692, 5.076, 6.554], [5.076, 5.076, 6.554], [1.692, 1.692, 6.554], [5.077, -0.0, 7.787], [5.077, 3.384, 7.787], [1.693, 3.384, 7.787], [1.692, -0.0, 7.787], [3.385, 3.382, 9.172], [0.0, -0.003, 9.172], [0.0, 3.382, 9.172], [3.385, -0.003, 9.172], [5.079, 5.071, 9.949], [5.079, 1.686, 9.949], [1.694, 1.686, 9.949], [1.694, 5.071, 9.949], [0.001, 6.765, 11.592], [0.001, 3.38, 11.592], [3.386, 3.38, 11.592], [3.386, 6.765, 11.592], [5.078, 1.688, 13.146], [5.078, 5.073, 13.146], [1.694, 1.688, 13.146], [1.693, 5.073, 13.146], [3.387, 3.379, 14.662], [3.387, 6.763, 14.662], [0.003, 3.379, 14.662], [0.002, 6.763, 14.662], [5.079, 1.685, 16.218], [5.08, 5.069, 16.218], [1.695, 1.685, 16.218], [1.695, 5.069, 16.218], [3.388, 3.378, 17.746], [3.388, 6.762, 17.746], [0.003, 3.378, 17.746], [0.003, 6.762, 17.746], [1.698, 5.074, 19.287], [1.698, 1.689, 19.287], [5.083, 5.074, 19.287], [5.083, 1.689, 19.287], [3.391, 3.383, 20.829], [3.391, 6.767, 20.829], [0.007, 3.383, 20.829], [0.007, 6.767, 20.829], [1.7, 5.074, 22.353], [1.7, 1.689, 22.353], [5.084, 5.074, 22.353], [5.084, 1.689, 22.353], [3.392, 3.38, 23.908], [3.392, 6.764, 23.908], [0.008, 3.38, 23.908], [0.008, 6.764, 23.908]]}, "structure_relaxed_in_r2scan": {"lattice_angstrom": [[6.769, 0.0, 0.0], [0.0, 6.769, 0.0], [-3.378, 3.381, 39.73]], "species": ["Nb", "Nb", "Nb", "Nb", "Nb", "Nb", "Nb", "Nb", "Nb", "Nb", "Nb", "Nb", "B", "B", "B", "B", "As", "As", "As", "As", "B", "B", "B", "B", "As", "As", "As", "As", "B", "B", "B", "B", "As", "As", "As", "As", "B", "B", "B", "B", "As", "As", "As", "As", "B", "B", "B", "B", "As", "As", "As", "As", "B", "B", "B", "B", "As", "As", "As", "As", "B", "B", "B", "B", "As", "As", "As", "As", "B", "B", "B", "B", "As", "As", "As", "As", "B", "B", "B", "B", "Nb", "Nb", "Nb", "Nb", "Nb", "Nb", "Nb", "Nb", "Nb", "Nb", "Nb", "Nb", "Au", "Au", "Au", "Au", "Au", "Au", "Au", "Au", "Nb", "Nb", "Nb", "Nb", "Nb", "Nb", "Nb", "Nb", "Nb", "Nb", "Nb", "Nb", "Au", "Au", "Au", "Au", "Au", "Au", "Au", "Au"], "cartesian_positions_angstrom": [[5.077, 1.694, -14.319], [5.077, 5.078, -14.319], [1.693, 1.694, -14.319], [1.693, 5.078, -14.319], [3.385, 3.386, -12.8], [6.769, 0.002, -12.8], [3.385, 0.002, -12.8], [6.769, 3.386, -12.8], [1.692, 1.694, -11.179], [5.077, 1.694, -11.179], [1.692, 5.079, -11.179], [5.077, 5.079, -11.179], [3.384, 3.386, -10.382], [6.769, 6.771, -10.382], [6.769, 3.386, -10.382], [3.384, 6.771, -10.382], [3.385, 1.693, -8.999], [3.385, 5.077, -8.999], [6.769, 5.077, -8.999], [6.769, 1.693, -8.999], [5.077, 5.078, -7.776], [5.077, 1.693, -7.776], [1.692, 5.078, -7.776], [1.692, 1.693, -7.776], [1.692, 3.386, -6.59], [5.077, 0.001, -6.589], [5.077, 3.385, -6.59], [1.692, 0.001, -6.589], [3.385, 3.385, -5.389], [3.385, 6.77, -5.388], [0.0, 3.385, -5.389], [0.0, 6.77, -5.388], [3.384, 5.077, -4.192], [3.385, 1.693, -4.192], [0.0, 5.077, -4.191], [0.0, 1.693, -4.192], [5.077, 1.692, -2.992], [5.077, 5.077, -2.992], [1.692, 1.692, -2.992], [1.692, 5.077, -2.992], [5.077, 3.384, -1.795], [5.077, 6.769, -1.795], [1.692, 3.384, -1.795], [1.692, 6.769, -1.795], [0.0, 6.769, -0.598], [0.0, 3.384, -0.598], [3.384, 6.769, -0.598], [3.384, 3.384, -0.598], [0.0, 1.692, 0.598], [0.0, 5.077, 0.598], [3.384, 1.692, 0.598], [3.384, 5.077, 0.598], [1.692, 5.077, 1.795], [1.692, 1.692, 1.795], [5.077, 5.077, 1.795], [5.077, 1.692, 1.795], [1.692, 6.769, 2.992], [1.692, 3.384, 2.992], [5.077, 6.769, 2.992], [5.077, 3.384, 2.992], [3.385, 3.384, 4.19], [3.385, 6.769, 4.19], [0.0, 3.384, 4.19], [0.0, 6.769, 4.19], [3.385, 5.077, 5.393], [3.385, 1.692, 5.393], [0.0, 5.076, 5.393], [0.0, 1.692, 5.393], [5.077, 1.692, 6.582], [1.693, 5.076, 6.582], [5.077, 5.076, 6.582], [1.693, 1.692, 6.582], [5.077, -0.0, 7.806], [5.077, 3.384, 7.806], [1.693, 3.384, 7.806], [1.693, -0.001, 7.806], [3.385, 3.384, 9.19], [0.001, -0.001, 9.19], [0.001, 3.384, 9.19], [3.385, -0.001, 9.19], [5.078, 5.076, 9.987], [5.078, 1.691, 9.987], [1.693, 1.691, 9.987], [1.693, 5.076, 9.987], [0.002, 6.766, 11.609], [0.002, 3.381, 11.609], [3.386, 3.381, 11.609], [3.386, 6.766, 11.609], [5.079, 1.688, 13.13], [5.079, 5.072, 13.13], [1.695, 1.688, 13.13], [1.695, 5.072, 13.13], [3.387, 3.38, 14.628], [3.387, 6.764, 14.628], [0.003, 3.38, 14.628], [0.003, 6.764, 14.628], [5.08, 1.688, 16.224], [5.08, 5.072, 16.224], [1.695, 1.688, 16.224], [1.695, 5.072, 16.224], [3.388, 3.38, 17.758], [3.388, 6.764, 17.758], [0.003, 3.38, 17.758], [0.003, 6.764, 17.758], [1.697, 5.073, 19.274], [1.697, 1.688, 19.274], [5.082, 5.073, 19.274], [5.082, 1.688, 19.274], [3.391, 3.382, 20.79], [3.391, 6.767, 20.79], [0.007, 3.382, 20.79], [0.007, 6.767, 20.79], [1.699, 5.075, 22.324], [1.699, 1.69, 22.324], [5.083, 5.075, 22.324], [5.083, 1.69, 22.324], [3.391, 3.382, 23.916], [3.391, 6.767, 23.916], [0.007, 3.382, 23.916], [0.007, 6.767, 23.916]]}}], "notes_on_the_results": {"notes": ["the chemical potentials given are in the middle of the range that the two crystals allow; the search could add or remove atoms at those, as if from a reservoir, and the interface energy includes what that gained; had the two crystals been their only source, with pure elements left over, the same cells would give about 1.2 J/m², or less if those elements reacted in turn"]}, "run_times": ["structure search with the learned potential PET-MAD, 2 runs (120 to 136 atoms): 546 to 785 s each on 16 vCPUs (AMD EPYC).", "r²SCAN relaxation in our DFT code (120 atoms): 72 s on 16 vCPUs (AMD EPYC).", "r²SCAN single point in our DFT code (120 atoms): 503 s on 16 vCPUs (Intel Xeon)."]}